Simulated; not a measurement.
{"formula": "RbSrBiCl6", "space_group": "P-31c", "property": "Bader charges", "method": {"name": "r²SCAN+rVV10, with Bader's analysis of the density", "program": "our DFT code", "known_error": "In our tests on over 100 crystals, our DFT code's and VASP's mean charges of an element differed by 0.01 e in the median, and by about 0.3 e at most, in perchlorates, where our DFT code's match a calculation with all the electrons."}, "notes": ["A Bader charge is not an oxidation state: in a salt it's usually smaller, and in an alloy it also counts how the atoms share the space.", "Our own script averages the atoms' charges, and gives any maximum of the density on a bond between two like atoms of a non-metal or metalloid to those atoms.", "The values leave out spin–orbit coupling.", "The remaining notes are on the crystal's structure and ground state.", "Without spin–orbit coupling, the gap in r²SCAN+rVV10 of a compound of Pb, Bi or Po can be far wider than the real one, as it is in PbTe and Bi₂Te₃.", "With spin–orbit coupling a gap in r²SCAN+rVV10 is usually too narrow, so it needn't be nearer the real one than the gap without."], "values": {"mean_charges_e": {"Rb": 0.88, "Sr": 1.63, "Bi": 1.77, "Cl": -0.71}, "mean_basin_volumes_Å3": {"Rb": 29.1, "Sr": 19.1, "Bi": 20.3, "Cl": 37.8}}, "structure": {"cell": {"a": 7.381, "c": 13.163}, "sites": [["Rb", "2b", 0, 0, 0], ["Sr", "2c", "1/3", "2/3", 0.25], ["Bi", "2d", "2/3", "1/3", 0.25], ["Cl", "12i", 0.0171, 0.3795, 0.632]], "relaxed_in": "r²SCAN+rVV10", "starting_structure": "a calculated one from the Alexandria database"}, "ground_state": {"method": "r²SCAN+rVV10", "program": "our DFT code", "energy_above_hull_meV_per_atom": 54, "magnetic_order": "none"}, "notes_on_the_results": {"notes": ["The basins leave out 5% of the cell, where the density is under 0.001 electrons per bohr³."]}, "run_times": {"this_property": ["Our DFT code, r²SCAN+rVV10 single point with Bader charges (18 atoms, 75 k-points): 14 s on 16 vCPUs (Intel Xeon)."]}}